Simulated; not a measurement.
{"formula": "Cs2NaAmBr6", "space_group": "Fm-3m", "property": "relaxed structure and formation energy", "method": {"name": "r²SCAN+rVV10", "program": "dft", "known_error": "On compounds of Pa to Cm in our tests, with or without rVV10, it missed over 50 measured formation enthalpies by 0.07 to 0.08 eV per atom and 147 volumes by 2.2% on average."}, "notes": ["DFT took every step of the relaxation. No distortion of lower symmetry was looked for, except any that an order of spins or orbitals brings, so the crystal may be unstable against one.", "The values with spin–orbit coupling rest on a further run, with no atom moved and the spins started along c. All the others leave it out. With Pa to Cm we haven't tested the coupling's effect on the formation energy against measurement, and it can differ much between functionals and between programs.", "The hull is built from a list of measured and predicted phases of these elements, in the same method. Most of those were relaxed by a learned potential and then loosely by DFT, which in a few left the potential's cell as it was.", "In our tests the cohesive energies of Th to Cm missed by up to 1 eV per atom.", "The density takes Am's mass number as 243.", "Our list of phases has no other structure of this formula, so none was compared.", "Nearly all the compounds of Am from which the hull is built are copies of like elements' compounds, so a missing competing phase is likelier than usual.", "A partly filled 5f shell has several states in r²SCAN, and a calculation can end in one that is up to 0.1 eV per atom above the lowest, with another gap and another ranking of the magnetic orders. In our tests against measurement, r²SCAN bound trivalent americium too weakly, by about 0.8 eV for each Am atom, and tetravalent by 0.4. So it can make americium divalent where it really isn't.", "The moments on americium are the spins alone, without the orbital moment. In trivalent americium, the usual kind, the orbital moment cancels the spin, so americium may really have no moment.", "Americium has no stable isotope, so this crystal is radioactive.", "With spin–orbit coupling a gap in r²SCAN+rVV10 is usually too narrow, so it needn't be nearer the real one than the gap without.", "r²SCAN+rVV10 can choose the wrong magnetic order, or give one to a crystal that really has none."], "caution": "Some of these results are doubtful; see the notes after them.", "structure": {"cell": {"a": 11.331}, "sites": [["Cs", "8c", 0.25, 0.25, 0.25], ["Na", "4a", 0, 0, 0], ["Am", "4b", 0.5, 0.5, 0.5], ["Br", "24e", 0.2501, 0, 0]], "relaxed_in": "r²SCAN+rVV10", "before_relaxation": {"source": "a guess, made by putting other elements into another crystal's structure, with its cell estimated from like compounds, by learned potentials and a fit to DFT's volumes", "space_group": "Fm-3m", "cell": {"a": 11.425}, "sites": [["Cs", "8c", 0.25, 0.25, 0.25], ["Na", "4a", 0, 0, 0], ["Am", "4b", 0.5, 0.5, 0.5], ["Br", "24e", 0.2509, 0, 0]]}}, "values": {"formation_energy_eV_per_atom": -1.962, "energy_above_hull_meV_per_atom": 3, "cohesive_energy_eV_per_atom": 3.38, "band_gap_eV": 0.47, "gap_is_direct": false, "least_direct_gap_eV": 0.54, "density_g_per_cm3": 4.62, "volume_Å3_per_atom": 36.37, "magnetic_order": "ferromagnetic", "kind_of_order_is_decided_in_this_method": false, "net_moment_μB_per_formula_unit": 6.0, "formation_energy_with_spin_orbit_eV_per_atom": -1.971, "band_gap_with_spin_orbit_eV": 0.37, "dimensions_of_bonding": 3, "is_polar": false, "nearest_neighbours_Å": {"Am–Br": 2.83, "Na–Br": 2.83, "Cs–Br": 4.01}, "neighbours": {"Cs": "12 Br at 4.01 Å [CsBr₁₂ cuboctahedron]", "Na": "6 Br at 2.83 Å [NaBr₆ octahedron]", "Am": "6 Br at 2.83 Å [AmBr₆ octahedron]", "Br": "1 Am at 2.83 Å, 1 Na at 2.83 Å and 4 Cs at 4.01 Å"}, "lowest_mixture_of_other_formulas": [{"formula": "Cs2AmBr5", "space_group": "Pnma", "share_of_atoms": 0.8, "formation_energy_eV_per_atom": -2.006, "structure_is_by_analogy": true}, {"formula": "NaBr", "space_group": "Fm-3m", "share_of_atoms": 0.2, "formation_energy_eV_per_atom": -1.8, "structure_is_from": "the Materials Project"}], "energy_above_that_mixture_meV_per_atom": 3}, "notes_on_the_results": {"notes": ["Through its 6 Br, Na shares corners with 6 Am. Through its 6 Br, Am shares corners with 6 Na. That count leaves out Cs.", "The formation energy is relative to bcc Cs, bcc Na, double hcp Am (antiferromagnetic in r²SCAN+rVV10, unlike the real metal) and solid Br₂.", "The relaxed crystal is itself among the listed phases, one built by analogy with a form of Cs₂NaNdBr₆.", "The magnetic order is undecided, since the lowest states are too close to rank with confidence.", "A distortion to a lower symmetry strains the crystal by up to 1.1% and shifts atoms by up to 0.02 Å, which is averaged out in the structure that is given.", "The band gap is indirect, from Γ to L. Both edges of the gap belong to the majority spin. The least direct gap within one spin lies at L. r²SCAN puts the filled 5f levels of americium too high and the empty ones too low, so the real gap may be much wider than r²SCAN's, as it was by 1.5 to 2 eV in our tests of three dioxides.", "Spin–orbit coupling changes the gap by at most a third, and on average narrows the direct gaps by under a third of the least one, so the bands are taken not to be inverted by it."]}, "run_times": {"relaxation_and_ground_state": ["r²SCAN+rVV10 single point, 9 runs (10 atoms, spin-polarised): from 19 s (3×3×3 k-mesh, light settings) to 93 s (3×3×3 k-mesh) on 4 vCPUs, summing to 4.9 min.", "r²SCAN+rVV10 single point, 6 runs (spin-polarised): from 15 s (20 atoms, 32 k-points, light settings) to 2.6 min (20 atoms, 64 k-points) on 16 vCPUs, summing to 4.6 min.", "r²SCAN+rVV10 relaxation, 5 runs (spin-polarised): from 32 s (10 atoms, 6×6×6 k-mesh, 2 steps) to 2.7 min (20 atoms, 64 k-points, 6 steps) on 16 vCPUs, summing to 7.3 min.", "r²SCAN+rVV10 single point with band energies, 4 runs (10 atoms, spin-polarised): from 21 s (5×5×5 k-mesh, bands at 14 k-points) to 37 s (5×5×5 k-mesh, bands at 61 k-points) on 16 vCPUs (Intel Xeon), summing to 2.0 min.", "r²SCAN+rVV10+SOC single point with band energies, 2 runs (10 atoms, 50 k-points): 3.1 min (bands at 13 k-points) and 7.8 min (with a search for the band edges over many further k-points) on 16 vCPUs (Intel Xeon).", "Together these used 7.0 vCPU-hours."]}}